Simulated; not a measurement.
{"formula": "LaIr2", "space_group": "Fd-3m", "property": "optical response and colour of a metal", "method": {"name": "r²SCAN", "program": "dft", "known_error": "In our tests on 21 metals, its reflectance near 633 nm missed the measured one by 4 percentage points in the median, but by 19 to 28 in copper, TiN and AuAl₂, and in an earlier test by 38 in VN."}, "notes": ["The spectrum is that of independent particles, without local fields or spin–orbit coupling. The free electrons' damping isn't calculated, but taken as 0.1 eV. The transitions between bands are smeared by 0.1 eV, and their lifetimes, which would smooth peaks and dips, are left out.", "A reflectance is a flat surface's at normal incidence, and the colour is that of its mirror reflection in daylight. They and ε are means over polarisations. The film is free-standing and has that mean ε, and the sunlight is AM1.5G. The sphere is far smaller than the wavelength, and a value for a range is a mean over photon energy.", "r²SCAN misplaces the f levels of La, so the transitions from or to them are unreliable.", "The lowest plasmon is taken as the first energy at which ε₁ rises through zero with an ε₂ under 2, or under 5 if that zero is sharp. The strongest peak of energy loss can lie far higher. Over 8 eV ε₁ often grazes zero, so the plasmon can be many eV wide, and another zero could have counted. Its energy hasn't been tested against measurement."], "caution": "The crystal's structure or ground state is in some doubt; see the notes after the results.", "values": {"unscreened_plasma_energy_of_free_electrons_eV": 2.58, "lowest_plasmon_eV": 12.73, "interband_onset_eV": null, "reflectance_percent": {"450 nm": 55, "550 nm": 59, "633 nm": 71, "650 nm": 72}, "permittivity_at_633_nm": {"ε1": -17, "ε2": 28}, "interband_ε2": {"0.5 eV": 86, "0.75 eV": 67, "1 eV": 55, "1.25 eV": 60, "1.5 eV": 56, "2 eV": 25, "3 eV": 15, "5 eV": 11}, "plasmonic_quality_−ε1/ε2_at_633_nm": 0.6, "colour_CIELAB": {"L*": 83, "a*": 3, "b*": 7, "C*": 8}, "sunlight_absorbed_by_an_opaque_piece_percent": 35, "daylight_through_a_10_nm_film_percent": 19, "absorption_of_a_small_sphere_in_water_um2_per_um3": {"400 to 700 nm": 13, "700 to 1350 nm": 2.5}, "mean_interband_ε2_from_800_to_2500_nm": 64}, "structure": {"origin_choice": 2, "cell": {"a": 7.702}, "sites": [["La", "8a", 0.125, 0.125, 0.125], ["Ir", "16d", 0.5, 0.5, 0.5]], "relaxed_in": "r²SCAN", "starting_structure": "a measured one from the Crystallography Open Database"}, "ground_state": {"method": "r²SCAN", "program": "dft", "energy_above_hull_meV_per_atom": 0, "magnetic_order": "none"}, "notes_on_the_results": {"notes": ["The mean ε₁ first rises through zero at 0.19 eV, but with an ε₂ of 165 that is too damped to count as a plasmon. The lowest zero that is sharp, or has little loss, is the plasmon at 12.73 eV.", "Up to 8 eV, the mean ε₂ of the transitions between bands has a local peak of 5.9 at 7.5 eV. It is already over 1 at 0.3 eV, the lowest energy that is looked at, so no onset is given. A clear window, in which it stays under 1 just above the plasmon, is looked for only where the plasmon lies under 5 eV.", "The absorption of a small sphere of it in water has no strong, clear peak between 0.5 and 5 eV, but rises to 50 μm² per μm³ by 5 eV. The sphere's plasmon needs ε₁ near −3.5 and a small ε₂.", "The remaining notes are on the crystal's structure and ground state.", "Spin–orbit coupling takes the ground state's density of states at the Fermi level from 0.31 to 0.56 per eV per atom. So large a change may come from a sharp peak, and is then unreliable."]}, "run_times": {"this_property": ["r²SCAN single point with independent-particle optics (6 atoms, 8×8×8 k-mesh, 78 empty bands): 1.9 min on 4 vCPUs (AMD EPYC)."]}}